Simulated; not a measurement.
{"formula": "CoInGa2O6", "space_group": "C2/c", "property": "Bader charges", "method": {"name": "r²SCAN+U (U = 2.3 eV on Co), with Bader's analysis of the density", "program": "our DFT code", "known_error": "In our tests on over 100 crystals, our DFT code's and VASP's mean charges of an element differed by 0.01 e in the median, and by about 0.3 e at most, in perchlorates, where our DFT code's match a calculation with all the electrons."}, "notes": ["Sites are numbered by element in the order of the structure's list, and are given only where an element's atoms differ by 0.05 e or more.", "A Bader charge is not an oxidation state: in a salt it's usually smaller, and in an alloy it also counts how the atoms share the space.", "Our own script averages the atoms' charges, and gives any maximum of the density on a bond between two like atoms of a non-metal or metalloid to those atoms.", "The remaining notes are on the crystal's structure and ground state.", "In our tests on oxides, the gap in r²SCAN with a U missed measured ones by 0.5 eV on average, and was about as often too wide as too narrow.", "r²SCAN+U can choose the wrong magnetic order, or give one to a crystal that really has none."], "structure": {"cell": {"a": 9.642, "b": 9.2, "c": 5.286, "beta": 100.14}, "sites": [["Co", "4e", 0, 0.2225, 0.25], ["In", "4e", 0, 0.5932, 0.25], ["Ga", "8f", 0.1867, 0.0895, 0.7958], ["O", "8f", 0.1072, 0.2377, 0.5863], ["O", "8f", 0.1171, 0.4059, 0.1358], ["O", "8f", 0.1358, 0.0814, 0.1183]], "relaxed_in": "r²SCAN+U (U = 2.3 eV on Co)", "starting_structure": "a calculated one from the Alexandria database"}, "values": {"mean_charges_e": {"Co": 1.79, "In": 1.98, "Ga": 1.94, "O": -1.27}, "charges_of_unlike_sites_e": {"O1": -1.23, "O2": -1.3, "O3": -1.29}, "mean_basin_volumes_Å3": {"Co": 7.9, "In": 11.3, "Ga": 8.8, "O": 13.1}}, "ground_state": {"method": "r²SCAN+U", "program": "our DFT code", "energy_above_hull_meV_per_atom": 75, "magnetic_order": "antiferromagnetic", "kind_of_order_is_decided_in_this_method": false}, "run_times": {"this_property": ["Our DFT code, r²SCAN+U single point with Bader charges (40 atoms, 96 k-points, spin-polarised): 1.7 min on 16 vCPUs (AMD EPYC)."]}}